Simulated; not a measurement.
{"formula": "KGeON", "space_group": "Pca2_1", "property": "spontaneous polarisation and its reversal", "method": {"name": "r²SCAN, by the Berry phase along a path from a relaxed non-polar structure, at 0 K", "program": "The DFT code, with our own scripts for that structure, the path, the branch and the barrier", "known_error": "In our tests on 22 ferroelectric phases, the polarisation at 0 K was typically 28% from the one measured at finite temperature and usually too high, by half or more in all five with barriers under 5 meV per atom. At worst it was 6.6 times the measured one in SrBi₂Ta₂O₉ and 3.5 times in Sn₂P₂S₆, or 1.9 and 2.3 times other published values, which we took up only after seeing those misses. No measurement tests the barrier or the field."}, "notes": ["The polarisation is the change from the reference, a non-polar structure halfway to the reversed crystal, on the one branch that the Berry phase follows over 7 points of a path from there to the crystal, which are interpolated and not relaxed. It is the charge that this route carries, and one that moves other atoms, or turns whole molecules, can give another size or the opposite sign.", "The reference was relaxed with its symmetry held, and is given with its own axes, origin and order of sites.", "The reference is the top of the path. Another route could be easier.", "The ideal field comes from the path's steepest slope of the energy against the polarisation, with the whole crystal turning over at once. Real crystals switch at far lower fields, by moving the walls between domains, if they don't break down first.", "References were sought only in the crystal's primitive cell. An antipolar order that needs a larger cell wasn't tried, and could lie far lower, even below the crystal.", "The remaining notes are on the crystal's structure and ground state.", "The gap in r²SCAN is typically 20 to 30% too narrow, by our tests."], "structure": {"cell": {"a": 5.744, "b": 8.073, "c": 5.23}, "sites": [["K", "4a", 0.0461, 0.1372, 0], ["Ge", "4a", 0.091, 0.5949, 0.0302], ["O", "4a", 0.0295, 0.8044, 0.9964], ["N", "4a", 0.127, 0.5413, 0.3748]], "relaxed_in": "r²SCAN", "starting_structure": "a calculated one from the Materials Project"}, "values": {"spontaneous_polarisation_μC_per_cm2": 34.5, "switching_barrier_upper_bound_meV_per_atom": 158, "polar_well_depth_upper_bound_meV_per_atom": 158, "ideal_switching_field_upper_bound_MV_per_cm": 99.4, "its_components_along_the_axes_μC_per_cm2": {"c": -34.5}, "quanta_between_branches_μC_per_cm2": {"c": 34.6}, "shifts_along_the_polarisation_Å": {"K": -0.02, "Ge": -0.18, "O": 0.0, "N": -0.67}, "reference_band_gap_eV": 2.74, "reference_energy_above_the_crystal_meV_per_atom": 158, "reference_structure": {"space_group": "Pcca", "cell": {"a": 5.268, "b": 8.059, "c": 5.426}, "sites": [["K", "4c", 0, 0.3565, 0.25], ["Ge", "4c", 0, 0.9077, 0.25], ["O", "4c", 0, 0.6925, 0.25], ["N", "4d", 0.25, 0, 0.0449]]}}, "ground_state": {"method": "r²SCAN", "program": "dft", "energy_above_hull_meV_per_atom": 0, "magnetic_order": "none"}, "notes_on_the_results": {"notes": ["The shifts of the crystal's sites run from the reference to the crystal, and are measured from the mean of the O atoms. The largest shift in any direction is 0.87 Å, of N.", "The path has a gap at every point that was calculated.", "Another reference, in space group Pbcm, lies 255 meV per atom above the crystal. Its unrelaxed path's barrier is 255 meV per atom. By that route the polarisation would be 69.1 μC/cm² along +c, since other atoms end in other places, and so more or less charge is carried across the crystal.", "Another reference, in space group Pccm, lies 235 meV per atom above the crystal. Its unrelaxed path's barrier is 284 meV per atom. It gives the same polarisation."]}, "run_times": {"this_property": ["r²SCAN relaxation, 2 runs (16 atoms, 36 k-points): 15 s (8 steps) and 16 s (9 steps) on 4 vCPUs (AMD EPYC).", "r²SCAN relaxation, 3 runs (16 atoms): from 7 s (36 k-points, 8 steps) to 15 s (150 k-points, 2 steps) on 16 vCPUs, summing to 36 s.", "r²SCAN single point, 2 runs (16 atoms, 180 k-points): 12 to 14 s each on 4 vCPUs (AMD EPYC).", "r²SCAN single point with band energies, 4 runs (16 atoms): from 6 s (36 k-points, bands at 73 k-points) to 11 s (96 k-points, bands at 30 k-points) on 16 vCPUs, summing to 37 s.", "r²SCAN single point with band energies, 3 runs (16 atoms, 36 k-points): from 9 s (bands at 5 k-points) to 11 s (bands at 15 k-points) on 4 vCPUs, summing to 31 s.", "r²SCAN single point with Berry-phase polarisation, 15 runs (16 atoms): from 12 s (75 k-points) to 34 s (245 k-points) on 4 vCPUs, summing to 5.6 min.", "r²SCAN single point with Berry-phase polarisation, 6 runs (16 atoms, 245 k-points): 11 to 26 s each on 16 vCPUs, summing to 1.9 min.", "Together these used 79 vCPU-minutes."]}}